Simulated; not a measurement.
{"formula": "K3OI", "space_group": "Pm-3m", "property": "point defect", "of": {"defect": "I vacancy"}, "method": {"name": "r²SCAN+rVV10 supercell at one k-point, searched from several starting structures in PBEsol, corrected for its size, and set against HSE06's band edges", "program": "VASP 6.6.1, with our DFT code for the band edges and the permittivity, and pydefect 0.10.1 for the correction", "known_error": "Seven anion vacancies' levels were 0.6 eV from measured ones on average; formation energies were 0.5 eV off for Schottky and Frenkel pairs, nearly all in halides, and a like calculation of neutral oxygen vacancies was 0.8 eV off."}, "notes": ["Charges from +1 to −1 were calculated, in a supercell of 50 atoms whose images lie 11.7 Å apart. There, at one mean-value k-point, away from Γ, VASP relaxed six defect structures with PBEsol, and then, with r²SCAN+rVV10, the best at each charge that the defect held. A relaxation stops, often at its first step in the second functional, once it is predicted to gain under 4 meV more in the first or 8 meV in the second, and that gain is counted. One that runs out of steps may have up to 50 meV left. The size correction (after Kumagai and Oba) uses a static permittivity of 7.8.", "The remaining notes are on the crystal's structure and ground state.", "The gap in r²SCAN+rVV10 is typically 20 to 30% too narrow, by our tests."], "caution": "The crystal's structure or ground state is in some doubt; see the notes after the results.", "values": {"host_band_gap_eV": 2.37, "stable_charges": [1, 0, -1], "transition_levels": [{"charges": "+1/0", "above_valence_band_eV": 1.05, "below_conduction_band_eV": 1.32}, {"charges": "0/-1", "above_valence_band_eV": 2.12, "below_conduction_band_eV": 0.26}], "formation_energy_with_fermi_level_at_valence_band_top_eV": {"+1": -0.62, "0": 0.43, "-1": 2.55}, "formation_energy_with_fermi_level_in_mid_gap_eV": 0.43, "growth_for_these_energies": {"favours_the_defect": "most", "chemical_potentials_from_elements_at_0_K_eV": {"I": -3.56}, "in_equilibrium_with": ["elemental K", "solid K₂O from the Materials Project"]}, "opposite_growth": {"chemical_potentials_from_elements_at_0_K_eV": {"I": -2.4}, "in_equilibrium_with": ["solid K₁₀O₃I₄ from Alexandria", "solid K₅IO₆ (structure by analogy)"], "adds_to_formation_energy_eV": 1.16}, "unpaired_electrons": {"+1": 0, "0": 1, "-1": 0}, "capture_of_a_carrier": {"charge_before": 1, "captures": "electron", "zero_phonon_line_eV": 1.32, "relaxation_energy_eV": 0.66, "mean_phonon_energy_meV": 25, "huang_rhys_factor": 26.2, "classical_barrier_to_nonradiative_capture_eV": 0.17, "emission_peak_if_radiative_eV": 0.66, "emission_width_at_300_K_eV": 0.45}}, "structure": {"cell": {"a": 5.25}, "sites": [["K", "3c", 0, 0.5, 0.5], ["O", "1b", 0.5, 0.5, 0.5], ["I", "1a", 0, 0, 0]], "relaxed_in": "r²SCAN+rVV10", "starting_structure": "a measured one from the Crystallography Open Database"}, "ground_state": {"method": "r²SCAN+rVV10", "program": "our DFT code", "energy_above_hull_meV_per_atom": 0, "magnetic_order": "none"}, "notes_on_the_results": {"notes": ["Aligned by the mean electrostatic potential, HSE06's valence-band top lies 0.67 eV below r²SCAN+rVV10's, and its conduction-band bottom 0.18 eV above r²SCAN+rVV10's, whose gap is 1.51 eV with the supercell's settings. These values leave out spin–orbit coupling, which hardly changes the ground state's gap. Unless it is said below, a deep level stays put while those edges move, so its depth changes by that edge's shift.", "At a charge of +1, its 12 nearest K (at first 3.71 Å away) move about 0.15 Å outwards. At a charge of 0, with one unpaired electron, its 12 nearest K (at first 3.71 Å away) move by under 0.05 Å on average. At a charge of −1, its 12 nearest K (at first 3.71 Å away) move about 0.05 Å inwards.", "At a charge of +1 the defect can capture an electron from the conduction-band bottom, which frees 1.32 eV. The atoms then move, by 3.2 amu^½ Å in mass-weighted distance, and give 0.66 eV to phonons, so the emission peaks at 0.66 eV. Of that relaxation, 0.36 eV is the correction for the cell's size, mostly for the ions' polarisation beyond it. The motion and its forces are only those within the cell. By the forces that set off that motion, the phonons' mean energy is 25 meV, and so the Huang–Rhys factor is 26. That makes the band 0.30 eV wide at half its height in the cold, and 0.45 eV at 300 K. The two states' parabolas cross 0.17 eV up, which is the classical barrier to capture without light. Any error in HSE06's gap passes into these energies. Stiff modes rule the phonons' mean energy, so the Huang–Rhys factor is a lower bound. In our tests in GaN, this method's emission peaks were 0.15 to 0.9 eV too low.", "I₂ and O₂ are taken as no richer than at 1000 K and 1 bar, and all else is at 0 K. With the Fermi level less than 0.62 eV above the valence-band top its energy is below zero, so it would form until it had pushed the Fermi level back.", "The remaining notes are on the crystal's structure and ground state.", "Learned potentials relaxed some other structures of this formula and put them higher, and DFT didn't calculate them, so one may still be lower."]}, "run_times": {"this_property": ["Our DFT code, r²SCAN single point, 2 runs (5 atoms): 5 s (54 k-points) and 5 s (256 k-points) on 4 vCPUs (AMD EPYC).", "Our DFT code, r²SCAN single point with band energies, 2 runs (5 atoms, 54 k-points): 5 s (bands at 2 k-points) and 7 s (bands at 36 k-points) on 4 vCPUs (AMD EPYC).", "Our DFT code, HSE06 single point (5 atoms, 54 k-points): 9 s on 16 vCPUs (AMD EPYC).", "Our DFT code, r²SCAN single point with band energies (5 atoms, 128 k-points, bands at 4 k-points): 6 s on 4 vCPUs (AMD EPYC).", "Our DFT code, r²SCAN DFPT Γ-point phonons, permittivity and Born charges with their ground state (5 atoms, 5×5×5 k-mesh, further k-points of its own for the field's response): 32 s on 4 vCPUs (AMD EPYC).", "pydefect, finite-size charge corrections, 6 runs: 2 to 3 s each on 4 vCPUs, summing to 16 s.", "Its runs, timed or not, include those on the perfect crystal, and any on an element, but not those behind its hull of competing phases."]}}